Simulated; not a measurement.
{"formula": "CsMgPuSe3", "space_group": "Cmcm", "property": "electric field gradients and quadrupole couplings", "method": {"name": "r²SCAN+rVV10", "program": "dft", "known_error": "In our tests on 74 crystals, none a known magnet or with a U, 83 quadrupole couplings lay typically 10% from the measured ones, but small ones can be far off, and in four salts with nearly degenerate d orbitals Fe's Mössbauer splittings were mostly 1.6 to 3 times too large."}, "notes": ["The gradients are for atoms at rest. Vzz is the tensor's principal value of largest size. A coupling is the size of eQVzz/h, for the isotope's tabulated quadrupole moment Q (Stone, IAEA, INDC(NDS)-0833, 2021). A site's number counts its element's sites in the structure's order.", "Spin–orbit coupling is left out, which can move the gradients at and beside Pu. In our tests it moved some heavy elements' by next to nothing, and Bi's in Bi₂Se₃ by over half.", "The gradients are those of the magnetic state, whose order, uneven filling of the orbitals or slight distortion can give a site a gradient or an asymmetry that the structure's symmetry forbids. Where it makes a site's atoms differ, the largest is given. An NQR line leaves out the hyperfine field of that order, which would split it.", "The remaining notes are on the crystal's structure and ground state.", "A partly filled 5f shell has several states in r²SCAN, and a calculation can end in one that is up to 0.1 eV per atom above the lowest, with another gap and another ranking of the magnetic orders.", "r²SCAN puts the filled 5f levels of plutonium too high and the empty ones too low, so the real gap may be much wider than r²SCAN's.", "With spin–orbit coupling a gap in r²SCAN+rVV10 is usually too narrow, so it needn't be nearer the real one than the gap without.", "r²SCAN+rVV10 can choose the wrong magnetic order, or give one to a crystal that really has none."], "caution": "The crystal's structure or ground state is in some doubt; see the notes after the results.", "values": {"sites": {"Cs": {"Vzz_1e21_V_per_m2": 3.87, "asymmetry": 0.01, "isotope": "133Cs", "quadrupole_coupling_size_MHz": 0.321, "highest_NQR_line_MHz": 0.069}, "Mg": {"Vzz_1e21_V_per_m2": -1.29, "asymmetry": 0.34, "Vzz_axis": "along c", "isotope": "25Mg", "quadrupole_coupling_size_MHz": 6.19, "highest_NQR_line_MHz": 1.82}, "Pu": {"Vzz_1e21_V_per_m2": null}, "Se1": {"Vzz_1e21_V_per_m2": 4.41, "asymmetry": 0.06}, "Se2": {"Vzz_1e21_V_per_m2": 6.71, "asymmetry": 0.45}}}, "structure": {"cell": {"a": 4.359, "b": 15.621, "c": 11.316}, "sites": [["Cs", "4c", 0, 0.2593, 0.25], ["Mg", "4c", 0, 0.5377, 0.25], ["Pu", "4a", 0, 0, 0], ["Se", "4c", 0, 0.9456, 0.25], ["Se", "8f", 0, 0.3806, 0.5566]], "relaxed_in": "r²SCAN+rVV10", "starting_structure": "a calculated one from the Alexandria database"}, "ground_state": {"method": "r²SCAN+rVV10", "program": "dft", "energy_above_hull_meV_per_atom": 13, "magnetic_order": "antiferromagnetic"}, "notes_on_the_results": {"notes": ["In 10²¹ V/m², Vzz comes out as −17.5 (asymmetry 0.56) at Pu. That isn't given as a value, since the f shell may be partly filled, and this calculation can't be relied on for which of its orbitals are filled.", "The remaining notes are on the crystal's structure and ground state.", "The ground state's moments on plutonium are the spins alone, without the orbital moments that spin–orbit coupling brings. The real moments on plutonium, and their order, may be quite different, or they may vanish.", "The ground state's band edges weren't searched for again with spin–orbit coupling, so its gap with that may be too wide."]}, "run_times": {"this_property": ["r²SCAN+rVV10 single point with electric field gradients (24 atoms, 72 k-points, spin-polarised): 3.1 min on 16 vCPUs (Intel Xeon)."]}}